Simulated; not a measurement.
{"formula": "SrPdPtBi2", "space_group": "P2_1/m", "property": "electric field gradients and quadrupole couplings", "method": {"name": "r²SCAN+rVV10", "program": "our DFT code", "known_error": "These runs use's own PAW data, which differ from the ground state's."}, "notes": ["Spin–orbit coupling is left out, which can move the gradients at and beside Pt and Bi. In our tests it moved some heavy elements' by next to nothing, and Bi's in Bi₂Se₃ by over half.", "We haven't compared a gradient at Pt with measurement, so the known error doesn't cover it."], "caution": "Some of these results are doubtful; see the notes after them.", "values": {"sites": {"Sr": {"Vzz_1e21_V_per_m2": 1.56, "asymmetry": 0.29, "isotope": "87Sr", "quadrupole_coupling_size_MHz": 11.5, "highest_NQR_line_MHz": 1.91}, "Pd": {"Vzz_1e21_V_per_m2": -2.56, "asymmetry": 0.62, "isotope": "105Pd", "quadrupole_coupling_size_MHz": 40.9, "highest_NQR_line_MHz": 11.5}, "Pt": {"Vzz_1e21_V_per_m2": -3.45, "asymmetry": 0.44}, "Bi1": {"Vzz_1e21_V_per_m2": 14.0, "asymmetry": 0.33, "Vzz_axis": "at 19° to its shortest bond (to Pt)", "isotope": "209Bi", "quadrupole_coupling_size_MHz": 142, "highest_NQR_line_MHz": 23.5}, "Bi2": {"Vzz_1e21_V_per_m2": -25.4, "asymmetry": 0.38, "Vzz_axis": "at 54° to its shortest bond (to Pt)", "isotope": "209Bi", "quadrupole_coupling_size_MHz": 259, "highest_NQR_line_MHz": 42.7}}}, "structure": {"cell": {"a": 4.883, "b": 4.779, "c": 10.798, "beta": 91.53}, "sites": [["Sr", "2e", 0.2331, 0.25, 0.2381], ["Pd", "2e", 0.811, 0.25, 0.0006], ["Pt", "2e", 0.2479, 0.25, 0.6285], ["Bi", "2e", 0.2941, 0.25, 0.8786], ["Bi", "2e", 0.7457, 0.25, 0.5027]], "relaxed_in": "r²SCAN+rVV10", "starting_structure": "a calculated one from the Open Quantum Materials Database"}, "ground_state": {"method": "r²SCAN+rVV10", "program": "our DFT code", "energy_above_hull_meV_per_atom": 8, "magnetic_order": "none"}, "notes_on_the_results": {"notes": ["The gradients are for atoms at rest. Vzz is the tensor's principal value of largest size. A coupling is the size of eQVzz/h, for the isotope's tabulated quadrupole moment Q (Stone, IAEA, INDC(NDS)-0833, 2021, and for Bi arXiv:2503.19488). A site's number counts its element's sites in the structure's order.", "By Löwdin's projections in our DFT code, Bi1's p orbital along the axis of Vzz holds 1.11 electrons, and the two across it 1.18 each on average; Bi2's p orbital along the axis of Vzz holds 1.20 electrons, and the two across it 1.02 each on average. These counts move charge from anions to cations, so they compare only between sites with like neighbours, and to about 0.03 electron. In our tests an imbalance of under 0.2 electron followed the gradient poorly.", "The gradient at Pd and Pt is what is left of large parts that cancel. In our repeats of gradients over 0.3 × 10²¹ V/m² that passed our other checks, our DFT code's and VASP's sizes differed by over a quarter at 3 of 36 sites of Pd.", "At Sr, Pd and Pt, a coarser mesh of k-points may change the gradient by up to a quarter, or by 0.04 × 10²¹ V/m² where it is small."]}, "run_times": {"this_property": ["Our DFT code, r²SCAN+rVV10 single point with electric field gradients (10 atoms, 1,584 k-points): 2.0 min on 16 vCPUs (Intel Xeon).", "Our DFT code, r²SCAN+rVV10 single point with electric field gradients on a coarser k-mesh as a check (10 atoms, 770 k-points): 80 s on 4 vCPUs (Intel Xeon).", "Our DFT code, r²SCAN+rVV10 single point (10 atoms, 360 k-points): 17 s on 16 vCPUs (AMD EPYC).", "Together these used 42 vCPU-minutes."]}}